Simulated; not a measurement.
{"formula": "Ti2AgSn", "space_group": "P4/mmm", "property": "electric field gradients and quadrupole couplings", "method": {"name": "r²SCAN", "program": "dft", "known_error": "In our tests on 74 crystals, none a known magnet or with a U, 83 quadrupole couplings lay typically 10% from the measured ones, but small ones can be far off, and in four salts with nearly degenerate d orbitals Fe's Mössbauer splittings were mostly 1.6 to 3 times too large."}, "notes": ["The gradients are for atoms at rest. Vzz is the tensor's principal value of largest size. A coupling is the size of eQVzz/h, for the isotope's tabulated quadrupole moment Q (Stone, IAEA, INDC(NDS)-0833, 2021).", "Spin–orbit coupling is left out, which can move the gradients at and beside Sn. In our tests it moved some heavy elements' by next to nothing, and Bi's in Bi₂Se₃ by over half.", "The gradients are those of the magnetic state, whose order, uneven filling of the orbitals or slight distortion can give a site a gradient or an asymmetry that the structure's symmetry forbids. Where it makes a site's atoms differ, the largest is given. An NQR line leaves out the hyperfine field of that order, which would split it.", "The remaining notes are on the crystal's structure and ground state.", "r²SCAN can give a metal moments that are too large, or that the real one lacks, and can choose the wrong order."], "caution": "Some of these results are doubtful; see the notes after them.", "values": {"sites": {"Ti": {"Vzz_1e21_V_per_m2": -2.66, "asymmetry": 0.21, "Vzz_axis": "at right angles to c", "isotope": "49Ti", "quadrupole_coupling_size_MHz": 15.9, "highest_NQR_line_MHz": 3.39}, "Ag": {"Vzz_1e21_V_per_m2": -11.1, "asymmetry": 0.0}, "Sn": {"Vzz_1e21_V_per_m2": -12.2, "asymmetry": 0.0}}}, "structure": {"cell": {"a": 4.122, "c": 4.286}, "sites": [["Ti", "2e", 0, 0.5, 0.5], ["Ag", "1a", 0, 0, 0], ["Sn", "1c", 0.5, 0.5, 0]], "relaxed_in": "r²SCAN", "starting_structure": "a calculated one from the Alexandria database"}, "ground_state": {"method": "r²SCAN", "program": "dft", "energy_above_hull_meV_per_atom": 58, "magnetic_order": "antiferromagnetic"}, "notes_on_the_results": {"notes": ["At Ag and Sn, a coarser mesh of k-points may change the gradient by up to a quarter, or by 0.04 × 10²¹ V/m² where it is small."]}, "run_times": {"this_property": ["r²SCAN single point with electric field gradients, 2 runs (8 atoms, spin-polarised): 15 s (1,210 k-points) and 43 s (2,700 k-points) on 16 vCPUs (AMD EPYC)."]}}